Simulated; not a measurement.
{"formula": "Rh3PdPt4", "space_group": "I4/mmm", "property": "magnetic ordering temperature, exchange couplings and magnons", "method": {"name": "r²SCAN linear response, with a classical Monte Carlo", "program": "The DFT code and UppASD 6.0.2"}, "notes": ["The spins are turned slightly, with all the electrons free to relax, and the energy is mapped on E = −Σ J e·e over pairs of unit vectors, so a positive J favours parallel spins.", "The model leaves out anisotropy, which can hold a collinear order against a small gain.", "The Curie–Weiss temperature is much rougher than an ordering temperature, and can have the wrong sign where couplings compete.", "A coupling's neighbours are the number of such pairs that an atom of its first site has, on average.", "An element's sites are numbered as they come in the structure.", "The values leave out spin–orbit coupling.", "The remaining notes are on the crystal's structure and ground state.", "The magnetic orders were compared without spin–orbit coupling, which is strong on Rh, and can change which is lowest.", "r²SCAN can give a metal moments that are too large, or that the real one lacks, and can choose the wrong order."], "caution": "Some of these results are doubtful; see the notes after them.", "structure": {"cell": {"a": 3.882, "c": 15.636}, "sites": [["Rh", "2a", 0, 0, 0], ["Rh", "4e", 0, 0, 0.2502], ["Pd", "2b", 0, 0, 0.5], ["Pt", "8g", 0, 0.5, 0.1263]], "relaxed_in": "r²SCAN", "starting_structure": "a calculated one from the Alexandria database"}, "values": {"curie_temperature_K": null, "mean_field_temperature_K": 566, "curie_weiss_temperature_K": 433, "model_keeps_the_order": false, "magnon_bandwidth_meV": null, "mean_spins_with_what_they_induce_μB": {"Rh1": 0.68, "Rh2": 0.98, "Pd": 0.32, "Pt": 0.37}, "chief_couplings": [{"pair": "Rh2–Pt", "distance_Å": 2.74, "neighbours": 4, "J_meV": 16.0}, {"pair": "Rh2–Pt", "distance_Å": 2.74, "neighbours": 4, "J_meV": 11.1}, {"pair": "Rh2–Pt", "distance_Å": 4.75, "neighbours": 8, "J_meV": 2.6}, {"pair": "Rh2–Pt", "distance_Å": 4.75, "neighbours": 8, "J_meV": 1.6}, {"pair": "Rh1–Pd", "distance_Å": 2.75, "neighbours": 4, "J_meV": 8.7}, {"pair": "Rh2–Rh2", "distance_Å": 2.75, "neighbours": 4, "J_meV": 22.1}, {"pair": "Pt–Pt", "distance_Å": 2.75, "neighbours": 4, "J_meV": 7.3}, {"pair": "Rh1–Pt", "distance_Å": 2.77, "neighbours": 8, "J_meV": 9.7}, {"pair": "Pd–Pt", "distance_Å": 2.77, "neighbours": 8, "J_meV": 4.3}, {"pair": "Rh1–Rh2", "distance_Å": 5.51, "neighbours": 8, "J_meV": -7.8}]}, "ground_state": {"method": "r²SCAN", "program": "dft", "energy_above_hull_meV_per_atom": 15, "magnetic_order": "ferromagnetic"}, "notes_on_the_results": {"notes": ["In this calculation it is a metal. The couplings are from the second of two responses, since the first showed spins that the preliminary run lacked.", "All of one atom's couplings add up to: Rh1 +51.3, Rh2 +189, Pd +91.7, Pt +118 meV. The model fades them out between 12 and 24 Å, and each sum is of the faded ones, though the chief couplings are given whole. Couplings that aren't listed change these sums markedly.", "Cooled in UppASD, the model ends in a spiral or canted state, 0.10 meV per spin below this order. That gain is 0.2% of the cooled state's energy. In that state the Rh1–Pt pairs at 2.77 Å that are parallel in this order have a mean cosine of +0.92, and the Rh1–Rh2 pairs at 5.51 Å that are parallel in this order have a mean cosine of +0.74.", "In a classical Monte Carlo (UppASD) the cooled state orders at 387 K, against 566 K in mean field. Since that state isn't the collinear order that was calculated, only the mean-field figure, which is nearly the same for both, is given as a value. Moments this small change their size as they turn, which the model leaves out, so the temperatures may be wrong by a factor of two or more.", "The response is on a k-mesh of 1,125 points, with a smearing of 0.1 eV.", "A metal's distant couplings converge slowly. In our test on 142 metals of up to 16 atoms, by the force theorem, a k-mesh 1.5 times as fine, with the couplings faded out by 36 Å, changed the mean-field temperature by a median 1%. It changed those stiffnesses and magnon speeds that we would give as values by a median 3%, and one in ten by over 14%, and it reversed the order's stability against small turns in 9 of the metals."]}, "run_times": {"this_property": ["r²SCAN single point (8 atoms, 147 k-points, spin-polarised, light settings): 10 s on 4 vCPUs (AMD EPYC).", "r²SCAN single point with exchange couplings (8 atoms, 1,125 k-points, spin-polarised): 65 min on 16 vCPUs (AMD EPYC).", "r²SCAN single point with exchange couplings (8 atoms, 1,125 k-points, spin-polarised): 14 min on 16 vCPUs (Intel Xeon).", "UppASD, classical Heisenberg Monte Carlo temperature scan with the model's ground state (8 spins and 15,888 couplings per cell, supercells of some thousands of spins): 30 min on 4 vCPUs (Intel Xeon).", "Together these used 23 vCPU-hours."]}}